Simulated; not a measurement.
{"formula": "In3Te", "space_group": "Imma", "property": "Bader charges", "method": {"name": "r²SCAN+rVV10, with Bader's analysis of the density", "program": "our DFT code", "known_error": "In our tests on over 100 crystals, our DFT code's and VASP's mean charges of an element differed by 0.01 e in the median, and by about 0.3 e at most, in perchlorates, where our DFT code's match a calculation with all the electrons."}, "notes": ["Sites are numbered by element in the order of the structure's list, and are given only where an element's atoms differ by 0.05 e or more.", "A Bader charge is not an oxidation state: in a salt it's usually smaller, and in an alloy it also counts how the atoms share the space.", "Our own script averages the atoms' charges, and gives any maximum of the density on a bond between two like atoms of a non-metal or metalloid to those atoms.", "Electrons between the atoms, as in an electride, count as an atom's unless the density has a maximum there.", "The values leave out spin–orbit coupling."], "caution": "The crystal's structure or ground state is in some doubt; see the notes after the results.", "values": {"mean_charges_e": {"In": 0.24, "Te": -0.72}, "charges_of_unlike_sites_e": {"In1": 0.21, "In2": 0.26}, "mean_basin_volumes_Å3": {"In": 25.9, "Te": 35.7}}, "structure": {"cell": {"a": 8.324, "b": 8.37, "c": 6.52}, "sites": [["In", "4e", 0, 0.25, 0.0958], ["In", "8g", 0.25, 0.0135, 0.25], ["Te", "4e", 0, 0.25, 0.6383]], "relaxed_in": "r²SCAN+rVV10", "starting_structure": "a calculated one from the Alexandria database"}, "ground_state": {"method": "r²SCAN+rVV10", "program": "our DFT code", "energy_above_hull_meV_per_atom": 54, "magnetic_order": "none"}, "notes_on_the_results": {"notes": ["The remaining notes are on the crystal's structure and ground state.", "The crystal's relaxation moved far from the starting structure.", "The crystal's relaxation began in space group Pnma with 16 atoms in the primitive cell, and ended within 0.03 Å of the higher symmetry of space group Imma."]}, "run_times": {"this_property": ["Our DFT code, r²SCAN+rVV10 single point with Bader charges (8 atoms, 360 k-points): 28 s on 4 vCPUs (AMD EPYC)."]}}